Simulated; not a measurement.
{"formula": "CoNi2Cu", "space_group": "R-3m", "property": "magnetic moments under pressure", "method": {"name": "r²SCAN, from cells of slightly less and more volume with the shape and atoms relaxed, at 0 K", "program": "dft", "known_error": "In our tests of r²SCAN on three strongly magnetic metals, the net moment's fall with pressure was within 12% of the measured one in two of them, but three times too small in YFe₂, and in 29 crystals whose d ln m/d ln V was 1 or more, another meta-GGA found no magnetic order in half, and typically differed by a factor of two in the rest."}, "notes": ["The remaining notes are on the crystal's structure and ground state.", "r²SCAN puts the magnetic metals Cr, Fe and Co too low in energy beside many of their compounds, so one that has been made can seem unstable, most of all where that element is among its competing phases.", "r²SCAN can give a metal moments that are too large, or that the real one lacks, and can choose the wrong order."], "caution": "The crystal's structure or ground state is in some doubt; see the notes after the results.", "values": {"log_moment_slope_with_log_volume": 0.6, "hydrostatic_bulk_modulus_GPa": 204}, "structure": {"cell": {"a": 2.47, "c": 24.481}, "sites": [["Co", "3a", 0, 0, 0], ["Ni", "6c", 0, 0, 0.2515], ["Cu", "3b", 0, 0, 0.5]], "relaxed_in": "r²SCAN", "starting_structure": "a calculated one from the Alexandria database"}, "ground_state": {"method": "r²SCAN", "program": "dft", "energy_above_hull_meV_per_atom": 38, "magnetic_order": "ferromagnetic", "kind_of_order_is_decided_in_this_method": false}, "notes_on_the_results": {"notes": ["With 2% less and more volume (steps of 0.02 in ln V), and the shape and atoms relaxed, in the same magnetic order, the pressure changes by +4.28 and −3.88 GPa, which is a bulk modulus of 204 GPa. Each 1% of volume changes a by 0.32% and c by 0.37%.", "The integral of the spin density's size, which is 0.96 μB per atom, changes by −1.25% when squeezed and by +1.14% when stretched, so d ln m/d ln V is 0.60. The net moment changes by −0.034 and +0.030 μB per formula unit.", "The remaining notes are on the crystal's structure and ground state.", "The magnetic order is undecided, since the lowest states are too close to rank with confidence."]}, "run_times": {"this_property": ["r²SCAN relaxation in a fixed cell, 5 runs (4 atoms, 5,488 k-points, spin-polarised): from 21 s (1 step) to 37 s (3 steps) on 16 vCPUs (Intel Xeon), summing to 2.2 min."]}}